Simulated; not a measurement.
{"formula": "HfPd3", "space_group": "P6_3/mmc", "property": "relaxed structure and ground state", "method": {"name": "optB86b-vdW", "program": "VASP 6.6.1", "in_general": "The crystal is relaxed with density functional theory in VASP, a plane-wave PAW code, using optB86b-vdW, a nonlocal van der Waals functional, with spin. DFT starts from a learned potential's guess (PET-MAD or PET-OMat) where that lies near the starting structure, and from the starting structure too where the guess goes far. A few collinear magnetic orders are tried wherever a moment survives, and the relaxation keeps the starting symmetry unless such an order lowers it. All this is at 0 K, for perfectly ordered crystals, without zero-point energy, spin–orbit coupling or a Hubbard U. VASP gives the energies, forces and stresses, and our own optimiser moves the atoms and the cell, with the stress corrected for the finite cutoff."}, "structure": {"cell": {"a": 5.618, "c": 9.217}, "sites": [["Hf", "2a", 0, 0, 0], ["Hf", "2c", "1/3", "2/3", 0.25], ["Pd", "6g", 0.5, 0, 0], ["Pd", "6h", 0.831, 0.662, 0.25]], "relaxed_in": "optB86b-vdW", "starting_structure": "a measured one from the Crystallography Open Database", "before_relaxation": {"space_group": "P6_3/mmc", "cell": {"a": 5.595, "c": 9.192}, "sites": [["Hf", "2a", 0, 0, 0], ["Hf", "2c", "1/3", "2/3", 0.25], ["Pd", "6g", 0.5, 0, 0], ["Pd", "6h", 0.833, 0.666, 0.25]]}}, "values": {"volume_Å3_per_atom": 15.74, "density_g_per_cm3": 13.12, "formation_energy_eV_per_atom": -0.895, "band_gap_eV": 0.0, "magnetic_order": "none"}, "measured": ["Measured at an unlisted temperature: a = 5.595 Å and c = 9.192 Å (Transactions of the Metallurgical Society of AIME 215, 976, 1959; COD 1523506). The relaxed volume is 1.1% larger. In the measured cell, the relaxed fractional coordinates put every atom within 0.02 Å of its measured place."], "notes_on_the_results": {"notes": ["Relaxed HfPd₃: space group P6_3/mmc, 16 atoms in the primitive cell, 15.74 Å³ per atom, 13.12 g/cm³", "Neighbours: Hf1 has 12 Pd (6 at 2.81 and 6 at 2.83 Å) [cuboctahedron]. Hf2 has 12 Pd (6 at 2.81 and 6 at 2.82 Å) [anticuboctahedron]. Pd1 has 8 Pd at 2.81 Å and 4 Hf (2 at 2.81 and 2 at 2.82 Å) [cuboctahedron]. Pd2 has 8 Pd (2 at 2.77, 4 at 2.81 and 2 at 2.85 Å) and 4 Hf (2 at 2.81 and 2 at 2.83 Å) [anticuboctahedron]. The shortest Hf–Hf distance is 3.98 Å.", "Formation energy: −0.895 eV per atom, from hcp Hf (space group P6_3/mmc) and fcc Pd (space group Fm-3m, ferromagnetic in optB86b-vdW, unlike the real metal).", "Magnetism: no moments. No lower state came from starting with parallel spins.", "Band gap (optB86b-vdW): none, so it is a metal. Its electrons could fill whole bands, but these overlap the next by at least 1.04 eV. The density of states at the Fermi level, averaged over about 0.1 eV, is 0.17 per eV per atom."]}, "run_times": {"this_calculation": ["VASP, optB86b-vdW single point, 4 runs (16 atoms): from 2.7 min (245 k-points) to 6.0 min (144 k-points, spin-polarised, light settings) on 32 vCPUs, summing to 16 min.", "The learned potential PET-OMat, finite-difference Hessian to precondition DFT's relaxation (16 atoms): 16 s on 4 vCPUs (AMD EPYC).", "VASP, optB86b-vdW relaxation (16 atoms, 108 k-points, 3 steps): 9.9 min on 32 vCPUs (AMD EPYC).", "VASP, optB86b-vdW single point with band energies (16 atoms, 245 k-points, bands at 64 k-points): 12 min on 32 vCPUs (AMD EPYC).", "Together these used 20 vCPU-hours."]}}